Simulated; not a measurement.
{"formula": "NaSrAs", "space_group": "P-62m", "property": "relaxed structure and formation energy", "method": {"name": "r²SCAN+rVV10", "program": "dft", "known_error": "On compounds with a large volume per atom in our tests, it missed measured formation enthalpies by 0.06 eV per atom and volumes by 1.7% on average. Its competing phases and elements may have used one too. Put on one zero, their energies agreed within 0.13 meV per atom in nine of ten, but about one magnetic run in fifty ended in another state."}, "notes": ["A learned potential took the relaxation's first steps, and DFT finished it. No distortion of lower symmetry was looked for, except any that an order of spins or orbitals brings, so the crystal may be unstable against one.", "The hull is built from a list of measured and predicted phases of these elements, in the same method. Most of those were relaxed by a learned potential and then loosely by DFT, which in a few left the potential's cell as it was.", "A label such as As1 counts that element's sites, in the structure's order.", "The formation energy is relative to bcc Na, fcc Sr (ferromagnetic in r²SCAN+rVV10, unlike the real metal; the moments lower that metal by about 8 meV per Sr atom) and grey As.", "The gap in r²SCAN+rVV10 is typically 20 to 30% too narrow, by our tests."], "values": {"formation_energy_eV_per_atom": -1.073, "energy_above_hull_meV_per_atom": 0, "cohesive_energy_eV_per_atom": 3.12, "band_gap_eV": 1.47, "gap_is_direct": true, "least_direct_gap_eV": 1.47, "density_g_per_cm3": 3.85, "volume_Å3_per_atom": 26.69, "magnetic_order": "none", "dimensions_of_bonding": 3, "is_polar": false, "nearest_neighbours_Å": {"Na–As": 2.96, "Sr–As": 3.24}, "neighbours": {"Na": "4 As (2 at 2.96 and 2 at 3.02 Å) [NaAs₄ tetrahedron, angles 96 to 115°]", "Sr": "5 As (1 at 3.24 and 4 at 3.27 Å) [SrAs₅ square pyramid]", "As1": "6 Na at 2.96 Å and 3 Sr at 3.24 Å [AsNa₆Sr₃ tricapped trigonal prism]", "As2": "3 Na at 3.02 Å and 6 Sr at 3.27 Å [AsNa₃Sr₆ tricapped trigonal prism]"}, "shortest_distances_of_other_pairs_Å": {"Na–Na": 3.26, "Na–Sr": 3.51}, "lowest_mixture_of_other_formulas": [{"formula": "Sr3As2", "space_group": "Pnma", "share_of_atoms": 0.556, "formation_energy_eV_per_atom": -1.357, "structure_is_by_analogy": true}, {"formula": "Na3As", "space_group": "P6_3/mmc", "share_of_atoms": 0.444, "formation_energy_eV_per_atom": -0.544, "structure_is_from": "the Materials Project"}], "energy_above_that_mixture_meV_per_atom": -78}, "measured": ["Measured at an unlisted temperature: a = 7.829 Å and c = 4.585 Å (Zeitschrift für Kristallographie 212, 52, 1997; COD 8104016). The relaxed volume is 1.3% smaller. In the measured cell, the relaxed fractional coordinates put every atom within 0.01 Å of its measured place.", "Measured: volume 27.04 Å³/atom (diffraction)."], "structure": {"cell": {"a": 7.79, "c": 4.57}, "sites": [["Na", "3f", 0.2416, 0, 0], ["Sr", "3g", 0.5842, 0, 0.5], ["As", "1b", 0, 0, 0.5], ["As", "2c", "1/3", "2/3", 0]], "relaxed_in": "r²SCAN+rVV10", "before_relaxation": {"source": "a measured one from the Crystallography Open Database", "space_group": "P-62m", "cell": {"a": 7.829, "c": 4.585}, "sites": [["Na", "3f", 0.241, 0, 0], ["Sr", "3g", 0.5836, 0, 0.5], ["As", "1b", 0, 0, 0.5], ["As", "2c", "1/3", "2/3", 0]]}}, "notes_on_the_results": {"notes": ["Through its 4 As, Na shares edges with 2 Na and 6 Sr, and corners with 10 Na (Na–As–Na 101 to 143°) and 6 Sr. Through its 5 As, Sr shares edges with 6 Na and 6 Sr, and corners with 6 Na and 10 Sr (Sr–As–Sr 120 to 138°).", "Another structure of this formula, one built by analogy with a form of LiSrAs, in space group Pnma, lies 8 meV per atom above the crystal.", "The relaxed crystal is itself among the listed phases, one from the Materials Project, and the Materials Project or the COD lists a sample in its space group.", "No moments survive from a start with parallel spins.", "The band gap is direct, at Γ."]}, "run_times": {"relaxation_and_ground_state": ["r²SCAN+rVV10 single point, 2 runs (9 atoms): 10 s (45 k-points, spin-polarised) and 11 s (200 k-points) on 4 vCPUs (AMD EPYC).", "r²SCAN+rVV10 relaxation (9 atoms, 45 k-points, 5 steps): 12 s on 4 vCPUs (AMD EPYC).", "r²SCAN+rVV10 single point with band energies, 2 runs (9 atoms, 45 k-points): 5 s (bands at 3 k-points) and 17 s (bands at 52 k-points) on 4 vCPUs (AMD EPYC).", "Together these used 3.7 vCPU-minutes."]}}